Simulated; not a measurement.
{"formula": "Rb4AuO4", "space_group": "I4/m", "property": "band gap", "method": {"name": "HSE06, without phonons or spin–orbit coupling", "program": "dft", "known_error": "We have no test on such magnets, and in our tests on 44 magnetic insulators of 3d metals HSE06 missed the measured gap by 0.7 eV on average."}, "notes": ["The least direct gap is taken within one spin.", "HSE06's band edges were sought on its k-mesh, at points where the ground state's bands lie at or near their edges, and where its own levels pointed to a narrower gap. So a place that symmetry doesn't fix is usually taken from those bands, and is only rough.", "HSE06 with spin–orbit coupling isn't set up here for magnets.", "Spin–orbit coupling, which is left out, may change this gap.", "Coordinates of k are in the reciprocal axes of the conventional cell.", "The remaining notes are on the crystal's structure and ground state.", "The ground state's two gaps alone don't show whether spin–orbit coupling has inverted the bands.", "r²SCAN can choose the wrong magnetic order, or give one to a crystal that really has none."], "caution": "The crystal's structure or ground state is in some doubt; see the notes after the results.", "structure": {"cell": {"a": 8.155, "c": 5.706}, "sites": [["Rb", "8h", 0.204, 0.4047, 0], ["Au", "2a", 0, 0, 0], ["O", "8h", 0.0741, 0.7681, 0]], "relaxed_in": "r²SCAN", "starting_structure": "a calculated one from the Alexandria database"}, "values": {"band_gap_eV": 1.02, "gap_type": "indirect", "valence_top_at": "near k = (0.33, 0.33, 0)", "conduction_bottom_at": "zone-boundary point k = (0.5, 0.5, 0.5)", "least_direct_gap_eV": 1.05, "least_direct_gap_at": "zone-boundary point k = (0.5, 0.5, 0.5)", "band_gap_with_spin_orbit_eV": null, "sizes_of_the_largest_moments_within_atomic_spheres_μB": {"Au": 0.26, "O": 0.15}}, "ground_state": {"method": "r²SCAN", "program": "dft", "energy_above_hull_meV_per_atom": 54, "band_gap_eV": 0.12, "band_gap_with_spin_orbit_eV": 0.09, "magnetic_order": "ferromagnetic", "kind_of_order_is_decided_in_this_method": false}, "notes_on_the_results": {"notes": ["Both edges belong to the minority spin.", "The remaining notes are on the crystal's structure and ground state.", "The magnetic order is undecided, since the lowest states are too close to rank with confidence.", "The gap depends on the order: in r²SCAN and on the same k-points, another state, with opposed spins and no net moment, has a gap that is 0.11 eV wider."]}, "run_times": {"this_property": ["HSE06 single point with band energies (9 atoms, 45 k-points, bands at 6 k-points, spin-polarised): 23 s on 16 vCPUs (AMD EPYC).", "HSE06 single point with band energies (9 atoms, 45 k-points, bands at 4 k-points, spin-polarised): 22 s on 16 vCPUs (Intel Xeon).", "Together these used 12 vCPU-minutes."]}}